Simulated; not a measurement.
{"formula": "Na3Sr2YbSb2As", "space_group": "Amm2", "property": "spin–orbit splittings at the band edges", "method": {"name": "r²SCAN with spin–orbit coupling", "program": "dft", "known_error": "In our tests on 11 semiconductors with no atom heavier than tellurium, r²SCAN's split-off energies were typically 5% under the measured ones (in Carrier and Wei, arXiv:cond-mat/0403409), while its gaps are usually too narrow, and its spin splittings have had only one test against measurement (Sakano et al., arXiv:1205.3005)."}, "notes": ["The bands, and so the gap, were made self-consistent with spin–orbit coupling, with no atom moved.", "The remaining notes are on the crystal's structure and ground state.", "r²SCAN binds trivalent Yb too weakly, by about 0.6 eV for each Yb atom beyond its usual error, and divalent YbCl₂ by 0.4, in our tests against measurement.", "r²SCAN puts ytterbium's filled 4f states too high, so the real gap may be much wider than r²SCAN's.", "With spin–orbit coupling a gap in r²SCAN+rVV10 is usually too narrow, so it needn't be nearer the real one than the gap without."], "structure": {"cell": {"a": 4.687, "b": 13.68, "c": 8.057}, "sites": [["Na", "2a", 0, 0, 0], ["Na", "4d", 0, 0.1174, 0.3492], ["Sr", "4e", 0.5, 0.2026, 0.0257], ["Yb", "2b", 0.5, 0, 0.6246], ["Sb", "4d", 0, 0.16, 0.7268], ["As", "2b", 0.5, 0, 0.2449]], "relaxed_in": "r²SCAN+rVV10", "starting_structure": "a calculated one from the Open Quantum Materials Database"}, "values": {"r²SCAN_gap_without_the_coupling_eV": 0.18, "r²SCAN_gap_with_the_coupling_eV": 0.0}, "ground_state": {"method": "r²SCAN+rVV10", "program": "dft", "energy_above_hull_meV_per_atom": 61, "magnetic_order": "none"}, "notes_on_the_results": {"notes": ["With the coupling any gap is under 0.05 eV in this functional, so there are no band edges to tell of.", "The remaining notes are on the crystal's structure and ground state.", "Spin–orbit coupling takes the ground state's density of states at the Fermi level from 0.00 to 1.73 per eV per atom."]}, "run_times": {"this_property": ["r²SCAN single point, 2 runs (9 atoms): 18 s (45 k-points) and 32 s (144 k-points) on 4 vCPUs (Intel Xeon).", "r²SCAN single point with band energies (9 atoms, 96 k-points, bands at 102 k-points): 24 s on 16 vCPUs (Intel Xeon).", "r²SCAN single point with band energies (9 atoms, 96 k-points, bands at 4 k-points): 30 s on 4 vCPUs (Intel Xeon).", "r²SCAN+SOC single point with band energies (9 atoms, 60 k-points, with a search for the band edges over many further k-points): 2.1 min on 16 vCPUs (Intel Xeon).", "Together these used 45 vCPU-minutes."]}}